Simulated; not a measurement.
{"material": "amorphous Ta₈₀Hf₂₀ oxide", "nominal_atomic_percent": {"Hf": 5.88, "O": 70.59, "Ta": 23.53}, "how_its_cells_were_made": "The learned potential PET-MAD-S 1.6 cooled 6 melts of about 102 atoms (starting temperature 4200 to 4500 K) at 92 to 98 K/ps, with its pressure corrected to DFT's, to 45% of their starting temperature, and then to 300 K in a few ps. VASP, in r²SCAN+rVV10 without spin, then relaxed each glass's atoms and volume at 0 K. Springs kept the hot anions from pairing. So fast a quench leaves more disorder than a real glass has, and the composition may really crystallise or unmix.", "cell": "Number 1 of 6. One cell's values scatter about the glass's.", "atoms_in_the_cell": {"Hf": 6, "O": 72, "Ta": 24}, "structure": {"method": "A learned potential's quench, last relaxed in r²SCAN+rVV10 by our DFT code.", "cubic_cell_side_angstrom": 11.184, "positions_angstrom": {"Hf": [[4.52, 5.6, 2.72], [10.18, 11.09, 1.45], [4.19, 10.83, 5.97], [8.8, 2.87, 9.51], [3.34, 0.61, 9.4], [7.12, 6.4, 9.86]], "O": [[9.59, 5.84, 10.99], [1.9, 10.31, 9.74], [9.95, 7.45, 1.65], [3.81, 1.36, 2.86], [7.42, 10.63, 9.99], [5.74, 4.09, 7.05], [7.72, 8.72, 3.3], [10.68, 8.7, 9.07], [9.69, 8.88, 5.54], [3.41, 8.25, 10.27], [5.67, 1.32, 0.69], [4.95, 10.81, 9.93], [4.28, 6.5, 0.82], [2.08, 8.42, 1.53], [5.31, 9.69, 4.8], [2.34, 6.14, 2.89], [5.53, 3.7, 2.03], [2.45, 7.19, 8.27], [8.1, 2.47, 0.21], [6.56, 6.37, 2.58], [0.13, 1.37, 6.22], [9.88, 1.55, 2.5], [9.7, 3.17, 7.55], [1.27, 9.22, 7.42], [1.49, 2.36, 2.23], [0.54, 7.43, 10.83], [8.88, 0.31, 5.15], [6.57, 1.63, 3.48], [10.64, 3.33, 10.38], [4.46, 9.28, 7.56], [9.63, 9.7, 0.12], [4.18, 2.13, 8.44], [0.94, 11.13, 1.27], [2.74, 1.66, 10.96], [3.54, 10.46, 1.17], [0.24, 7.63, 3.68], [8.78, 4.41, 2.32], [5.81, 9.31, 0.86], [7.74, 9.66, 7.47], [5.63, 0.24, 7.39], [10.62, 4.93, 5.76], [3.13, 4.35, 1.24], [6.04, 8.19, 9.19], [8.54, 7.78, 9.18], [6.74, 2.61, 9.3], [2.31, 10.59, 5.13], [7.95, 11.18, 1.82], [10.21, 9.98, 3.0], [9.23, 1.08, 8.8], [4.88, 6.47, 4.53], [8.87, 2.86, 4.57], [5.01, 6.5, 7.02], [7.81, 7.47, 0.29], [10.93, 5.52, 8.65], [7.05, 5.04, 0.24], [10.33, 10.6, 7.24], [2.03, 4.96, 10.0], [8.99, 6.44, 3.69], [0.08, 4.36, 3.51], [8.08, 5.01, 5.84], [8.14, 4.96, 8.76], [5.83, 4.19, 4.43], [4.66, 1.64, 5.51], [5.02, 6.0, 9.56], [6.92, 7.33, 5.48], [0.68, 5.26, 1.2], [4.52, 8.0, 2.71], [3.37, 3.92, 3.73], [2.6, 0.36, 7.46], [9.46, 7.02, 7.04], [4.78, 3.59, 10.53], [7.57, 1.83, 6.83]], "Ta": [[0.09, 5.03, 10.45], [8.43, 1.26, 3.65], [6.16, 5.5, 5.76], [9.72, 7.95, 10.75], [9.51, 4.62, 4.23], [4.3, 7.48, 8.37], [9.58, 5.17, 7.31], [4.92, 2.52, 3.83], [3.71, 5.07, 10.77], [8.25, 6.11, 1.74], [2.53, 0.88, 1.44], [6.2, 10.03, 8.6], [9.44, 1.28, 6.91], [3.95, 8.61, 0.97], [9.42, 8.84, 7.52], [6.64, 10.92, 0.49], [1.74, 4.13, 2.65], [6.05, 8.12, 4.01], [1.48, 8.59, 9.25], [5.87, 2.34, 7.64], [9.61, 8.39, 3.79], [1.1, 10.92, 6.52], [0.91, 7.1, 2.02], [6.33, 3.14, 0.39]]}}, "density": {"method": "The volume that VASP's r²SCAN+rVV10 gave after the learned potential's quench.", "known_error": "It was 4% from the measured density (root mean square) in 45 oxide glasses and dense films.", "g_per_cm3": 7.79}, "thermal_conductivity": {"method": "Calculated by the harmonic theory of Allen and Feldman, in r²SCAN+rVV10 without spin, by our plane-wave PAW DFT code. That relaxed the cell's atoms again at its volume, to 0.003 eV/Å, and found its force constants by perturbation theory, at 500 eV and Γ. They were interpolated to 4×4×4 wavevectors, with the long-ranged forces of the Born charges. A mode's diffusivity sums its couplings to the others by the heat flux, and we gave that sum's delta function a Gaussian's standard deviation of 1.1 meV, which is four spacings of the lower half of the modes. The modes have Bose–Einstein statistics, and the structure is frozen at every temperature. Anharmonicity, the long free paths of sound waves, any electrons' heat and a film's interfaces are left out.", "known_error": "It usually reads low, and it failed its check on films. For about 55 bulk oxide glasses at room temperature, it gave a median 0.8 of the measured value, and 0.65 to 1.1 for eight in ten. About a quarter of those were measured as diffusivities, which we multiplied by our own heat capacities. For 19 oxide and nitride films the median was 0.8 too, but that range was 0.5 to 1.6, and it predicted the changes between one laboratory's films no better than assuming none. In–Zn and In–Ga–Zn oxides read 0.45 to 0.75, and no oxide of Hf or Zr could be checked. Other temperatures are nearly unchecked, and the cold values can be much lower still, as Si₃N₄'s was at 100 K.", "at_300_k_w_per_m_k": 0.661, "along_x_y_and_z_at_300_k_w_per_m_k": [0.693, 0.643, 0.647], "by_temperature_w_per_m_k": {"100 K": 0.343, "150 K": 0.462, "200 K": 0.549, "250 K": 0.613, "300 K": 0.661, "400 K": 0.723, "500 K": 0.759, "600 K": 0.781}}, "dielectric_response": {"method": "Perturbation theory in r²SCAN+rVV10 by our DFT code, on a shifted 2×2×2 mesh, with the ions' part from the harmonic modes at Γ. One soft mode can dominate that part in a cell.", "known_error": "These weren't themselves checked against measurements. In 356 oxide cells both constants were a median 2% above those of a method in VASP, whose static constant erred by about 25% against measured oxides. That one was 1.6 to 1.8 times too high for five of nine films with much La or Zr, and only 0.4 to 0.6 of the four highest measured constants, those of Nb₂O₅, SrTa₂O₆, LaLuO₃ and a bismuth borate.", "electronic_dielectric_constant": 4.29, "static_dielectric_constant": 19.3, "mean_born_charges_e": {"Hf": 5.14, "O": -2.48, "Ta": 6.15}}, "run_times": ["r²SCAN+rVV10 relaxation, perturbation theory with a field and Allen–Feldman sums in our DFT code (102 atoms): 757 s on 16 vCPUs (AMD EPYC)."]}